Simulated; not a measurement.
{"formula": "C9H13F6N2O2PRu", "space_group": "P1", "property": "band gap", "method": {"name": "HSE06, without phonons or spin–orbit coupling, but for the values that name the coupling", "program": "dft", "known_error": "In our tests on crystals of molecules or rare-gas atoms, HSE06's gap was 2 to 4.6 eV narrower than our G₀W₀'s and 3.8 narrower than one measured band gap, though 0.3 above one edge of absorption."}, "notes": ["If this gap lies between the filled and the empty d levels of Ru, excitations within that shell can absorb light far below it.", "Coordinates of k are in the reciprocal axes of the conventional cell."], "caution": "The crystal's structure or ground state is in some doubt; see the notes after the results.", "structure": {"cell": {"a": 6.266, "b": 9.165, "c": 11.614, "alpha": 99.1, "beta": 103.52, "gamma": 95.35}, "sites": [["N", "1a", -0.0075, -0.0011, 0.0054], ["N", "1a", 0.0319, 0.7561, 0.8526], ["N", "1a", 0.6157, 0.4923, 0.2863], ["N", "1a", 0.7361, 0.2767, 0.139], ["H", "1a", 0.0411, 0.1096, 0.0432], ["H", "1a", 0.1196, 0.949, 0.5877], ["H", "1a", 0.1627, 0.7275, 0.8203], ["H", "1a", 0.1625, 0.2631, 0.36], ["H", "1a", 0.2162, 0.2022, 0.7204], ["H", "1a", 0.1934, 0.6713, 1.0061], ["H", "1a", 0.1996, 0.914, 0.1485], ["H", "1a", 0.4255, 0.5601, 0.1291], ["H", "1a", 0.463, 0.1566, 0.485], ["H", "1a", 0.5225, 0.5369, 0.3403], ["H", "1a", 0.5185, 0.8825, 0.7071], ["H", "1a", 0.5615, 0.3678, -0.0088], ["H", "1a", 0.6148, 0.1344, 0.836], ["H", "1a", 0.6553, 0.1757, 0.0905], ["H", "1a", 0.7024, 0.3996, 0.5689], ["H", "1a", 0.5721, 0.9653, 0.3372], ["H", "1a", 0.7532, 0.5678, 0.3003], ["H", "1a", 0.7857, 0.4883, 0.0944], ["H", "1a", 0.7767, 0.7884, 0.587], ["H", "1a", 0.8423, 0.9658, 0.0212], ["H", "1a", 0.8978, 0.2802, 0.135], ["H", "1a", 0.9611, 0.3003, 0.8385], ["H", "1a", 0.8986, 0.6817, 0.8041], ["H", "1a", 0.9207, 0.7118, 0.0028], ["H", "1a", 0.9205, 0.0165, 0.2776], ["H", "1a", 1.0523, 0.4539, 0.5042], ["Ru", "1a", 0.687, 0.2767, 0.3145], ["Ru", "1a", 0.9951, 0.9783, 0.8222], ["C", "1a", 0.0055, -0.0071, 0.6367], ["C", "1a", 0.0196, 0.2361, 0.3939], ["C", "1a", 0.0577, 0.1371, 0.7104], ["C", "1a", 0.0762, 0.7491, 0.9827], ["C", "1a", 0.1639, 0.9073, 0.0514], ["C", "1a", 0.3062, 0.336, 0.1438], ["C", "1a", 0.3715, 0.9618, 0.0144], ["C", "1a", 0.4905, 0.4623, 0.1584], ["C", "1a", 0.6213, 0.1763, 0.4638], ["C", "1a", 0.6473, 0.4024, 0.0861], ["C", "1a", 0.6621, 0.9554, 0.7037], ["C", "1a", 0.7179, 0.0999, 0.7763], ["C", "1a", 0.6836, 0.0666, 0.3804], ["C", "1a", 0.7567, 0.3139, 0.5113], ["C", "1a", 0.8093, 0.9025, 0.6353], ["C", "1a", 0.9137, 0.1933, 0.7785], ["C", "1a", 0.8819, 0.0962, 0.3464], ["C", "1a", 0.9562, 0.3445, 0.4749], ["P", "1a", 0.1829, 0.721, 0.3562], ["P", "1a", 0.4623, 0.5357, 0.7592], ["O", "1a", 0.1289, 0.3239, 0.0668], ["O", "1a", 0.3311, 0.0114, 0.9146], ["O", "1a", 0.3555, 0.2394, 0.2118], ["O", "1a", 0.5596, 0.9559, 0.075], ["F", "1a", 0.0225, 0.6973, 0.4443], ["F", "1a", 0.1294, 0.5435, 0.2983], ["F", "1a", 0.2364, 0.8965, 0.4126], ["F", "1a", 0.2538, 0.6011, 0.6834], ["F", "1a", 0.3076, 0.4676, 0.8364], ["F", "1a", 0.3411, 0.7435, 0.2667], ["F", "1a", 0.3912, 0.6878, 0.4553], ["F", "1a", 0.4036, 0.3825, 0.6615], ["F", "1a", 0.5223, 0.6907, 0.8569], ["F", "1a", 0.6186, 0.605, 0.682], ["F", "1a", 0.6743, 0.474, 0.8351], ["F", "1a", 0.9722, 0.7498, 0.2549]], "relaxed_in": "r²SCAN+rVV10", "starting_structure": "a measured one from the Crystallography Open Database"}, "values": {"band_gap_eV": 4.55, "gap_type": "indirect, but nearly direct", "valence_top_at": "zone-boundary point k = (0, 0, 0.5)", "conduction_bottom_at": "zone-boundary point k = (0.5, 0, −0.5)", "least_direct_gap_eV": 4.57, "least_direct_gap_at": "zone-boundary point k = (0, 0, 0.5)", "band_gap_with_spin_orbit_eV": 4.53}, "ground_state": {"method": "r²SCAN+rVV10", "program": "dft", "energy_above_hull_meV_per_atom": 150, "band_gap_eV": 3.34, "magnetic_order": "none"}, "notes_on_the_results": {"notes": ["The gap with spin–orbit coupling is HSE06's, less the 0.02 eV that the coupling takes from the gap in r²SCAN on this structure.", "The remaining notes are on the crystal's structure and ground state.", "The crystal's relaxation moved far from the starting structure.", "Its volume ends 6% smaller than in the measured structure from which it began. The calculation leaves out thermal and zero-point expansion."]}, "run_times": {"this_property": ["HSE06 single point with band energies (68 atoms, 12 k-points, bands at 7 k-points): 32 s on 32 vCPUs (AMD EPYC).", "r²SCAN single point, 2 runs (68 atoms): 29 s (16 k-points) and 69 s (72 k-points) on 16 vCPUs (Intel Xeon).", "r²SCAN single point with band energies, 2 runs (68 atoms, 16 k-points): 39 s (bands at 86 k-points) and 49 s (bands at 97 k-points) on 16 vCPUs (AMD EPYC).", "r²SCAN+SOC single point with band energies (68 atoms, 16 k-points, with a search for the band edges over many further k-points): 2.5 min on 16 vCPUs (AMD EPYC).", "Together these used 1.8 vCPU-hours.", "Of these, the runs added for a study of the band edges with spin–orbit coupling (methods run: r²SCAN, r²SCAN+SOC) used 90 vCPU-minutes.", "A calculation may also rest on runs that weren't added for it."]}}